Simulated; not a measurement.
{"formula": "Tl2SrMnF6", "space_group": "Pmmn", "property": "electric field gradients and quadrupole couplings", "method": {"name": "r²SCAN+U (U = 1.7 eV on Mn)", "program": "dft", "known_error": "In our tests on 74 crystals, none a known magnet or with a U, 83 quadrupole couplings lay typically 10% from the measured ones, but small ones can be far off, and in four salts with nearly degenerate d orbitals Fe's Mössbauer splittings were mostly 1.6 to 3 times too large."}, "notes": ["The gradients are for atoms at rest. Vzz is the tensor's principal value of largest size. A coupling is the size of eQVzz/h, for the isotope's tabulated quadrupole moment Q (Stone, IAEA, INDC(NDS)-0833, 2021). A site's number counts its element's sites in the structure's order.", "Spin–orbit coupling is left out, which can move the gradients at and beside Tl. In our tests it moved some heavy elements' by next to nothing, and Bi's in Bi₂Se₃ by over half.", "We haven't compared a gradient at Tl with measurement, so the known error doesn't cover it.", "The gradients are those of the magnetic state, whose order, uneven filling of the orbitals or slight distortion can give a site a gradient or an asymmetry that the structure's symmetry forbids. Where it makes a site's atoms differ, the largest is given. An NQR line leaves out the hyperfine field of that order, which would split it.", "The remaining notes are on the crystal's structure and ground state.", "In our tests on five chlorides and bromides, the gap in r²SCAN with a U was up to 1.5 eV too narrow. We have tested no fluoride, whose gap may be several eV too narrow.", "With spin–orbit coupling a gap in r²SCAN+U is usually too narrow, so it needn't be nearer the real one than the gap without.", "r²SCAN+U can choose the wrong magnetic order, or give one to a crystal that really has none."], "caution": "The crystal's structure or ground state is in some doubt; see the notes after the results.", "values": {"sites": {"Tl": {"Vzz_1e21_V_per_m2": -3.7, "asymmetry": 0.57}, "Sr": {"Vzz_1e21_V_per_m2": -5.88, "asymmetry": 0.66, "isotope": "87Sr", "quadrupole_coupling_size_MHz": 43.4, "highest_NQR_line_MHz": 6.96}, "Mn": {"Vzz_1e21_V_per_m2": -1.1, "asymmetry": 0.34, "Vzz_axis": "along a", "isotope": "55Mn", "quadrupole_coupling_size_MHz": 8.8, "highest_NQR_line_MHz": 2.58}, "F1": {"Vzz_1e21_V_per_m2": 2.31, "asymmetry": 0.18}, "F2": {"Vzz_1e21_V_per_m2": 1.76, "asymmetry": 0.15}, "F3": {"Vzz_1e21_V_per_m2": 2.61, "asymmetry": 0.09}}}, "structure": {"origin_choice": 2, "cell": {"a": 6.142, "b": 8.892, "c": 6.599}, "sites": [["Tl", "4e", 0.25, 0.0298, 0.2029], ["Sr", "2a", 0.25, 0.25, 0.7171], ["Mn", "2b", 0.25, 0.75, 0.7697], ["F", "4e", 0.25, 0.5122, 0.7984], ["F", "4f", 0.0062, 0.25, 0.008], ["F", "4f", 0.4981, 0.25, 0.4426]], "relaxed_in": "r²SCAN+U (U = 1.7 eV on Mn)", "starting_structure": "a calculated one from the Alexandria database"}, "ground_state": {"method": "r²SCAN+U", "program": "dft", "energy_above_hull_meV_per_atom": 56, "magnetic_order": "ferromagnetic", "kind_of_order_is_decided_in_this_method": false}, "notes_on_the_results": {"notes": ["By Löwdin's projections, Mn's d orbitals hold 5.19 electrons, and dxy + dx²−y² − (dxz + dyz)/2 − dz² is −0.01, with z along the axis of Vzz. These counts move charge from anions to cations, so they compare only between sites with like neighbours, and to about 0.03 electron. A positive imbalance makes Vzz more positive, but uneven p orbitals, which aren't counted, often outweigh it.", "The remaining notes are on the crystal's structure and ground state.", "The magnetic order is undecided, since the lowest states are too close to rank with confidence."]}, "run_times": {"this_property": ["r²SCAN+U single point with electric field gradients (20 atoms, 96 k-points, spin-polarised): 38 s on 16 vCPUs (Intel Xeon).", "r²SCAN+U single point (20 atoms, 96 k-points, spin-polarised): 14 s on 16 vCPUs (AMD EPYC).", "Together these used 14 vCPU-minutes."]}}